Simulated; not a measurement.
{"formula": "TlBiTe2", "space_group": "R-3m", "property": "the gap and the moments in a hybrid functional", "method": {"name": "a hybrid functional, starting from the crystal as relaxed in r²SCAN+rVV10", "program": "dft", "settings": {"hybrid": "r2SCANh"}, "run_in": "r²SCANh", "as_run": ["The DFT code calculated the crystal as relaxed in r²SCAN+rVV10, with no atom moved, in r²SCANh, which has 10% exact exchange at every range, with the rest of exchange and correlation from r²SCAN."], "in_general": "Bands and any moments are made self-consistent in the hybrid from the ground state's magnetic order, with atoms held and without spin–orbit coupling. The less a crystal screens, the more exact exchange it needs. In our tests against 125 nonmagnetic solids' measured gaps, HSE06 was mostly nearer where PBE0 gave under 5 eV, which averaged 0.5 too wide. PBE0 was nearer above. Beyond 6.5 eV both fell short. The DFT code gives the levels and the moments, and our own scripts find the band edges among them.", "caveats": ["Spin–orbit coupling, which is left out, may narrow or close this gap. In our tests on 266 insulators with bismuth, pooled over methods from PBE and r²SCAN to hybrids and G₀W₀, it took 0.45 eV off the gap in the median, and up to 1.7."]}, "notes": ["The DFT code calculated the crystal as relaxed in r²SCAN+rVV10, with no atom moved, in r²SCANh, which has 10% exact exchange at every range, with the rest of exchange and correlation from r²SCAN."], "values": {"band_gap_by_r²SCANh_in_eV": 0.87}, "structure": {"cell": {"a": 4.522, "c": 23.504}, "sites": [["Tl", "3a", 0, 0, 0], ["Bi", "3b", 0, 0, 0.5], ["Te", "6c", 0, 0, 0.242]], "relaxed_in": "r²SCAN+rVV10", "starting_structure": "a calculated one from the Materials Project"}, "notes_on_the_results": {"notes": ["Band gap (r²SCANh): 0.87 eV, direct, at Γ. Spin–orbit coupling, which is left out, may narrow or close this gap. In our tests on 266 insulators with bismuth, pooled over methods from PBE and r²SCAN to hybrids and G₀W₀, it took 0.45 eV off the gap in the median, and up to 1.7. r²SCAN+rVV10's own gap is 0.55 eV, and direct."]}, "run_times": {"this_calculation": ["r²SCANh single point (4 atoms, 108 k-points): 14 s on 16 vCPUs (Intel Xeon).", "r²SCANh single point with band energies (4 atoms, 108 k-points, bands at 2 k-points): 16 s on 16 vCPUs (Intel Xeon).", "Together these used 8.0 vCPU-minutes."]}}